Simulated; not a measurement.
{"formula": "Zr5Ru4Al", "space_group": "P4/mmm", "property": "optical response and colour of a metal", "method": {"name": "r²SCAN", "program": "dft", "known_error": "In our tests on 21 metals, its reflectance near 633 nm missed the measured one by 4 percentage points in the median, but by 19 to 28 in copper, TiN and AuAl₂, and in an earlier test by 38 in VN."}, "notes": ["The spectrum is that of independent particles, without local fields or spin–orbit coupling. The free electrons' damping isn't calculated, but taken as 0.1 eV. The transitions between bands are smeared by 0.1 eV, and their lifetimes, which would smooth peaks and dips, are left out.", "A reflectance is a flat surface's at normal incidence, and the colour is that of its mirror reflection in daylight. They and ε are means over polarisations. The film is free-standing and has that mean ε, and the sunlight is AM1.5G. The sphere is far smaller than the wavelength, and a value for a range is a mean over photon energy. The dip is the lowest clear local minimum from 390 to 750 nm, and its place is only rough.", "The lowest plasmon is taken as the first energy at which ε₁ rises through zero with an ε₂ under 2, or under 5 if that zero is sharp. The strongest peak of energy loss can lie far higher. Over 8 eV ε₁ often grazes zero, so the plasmon can be many eV wide, and another zero could have counted. Its energy hasn't been tested against measurement."], "values": {"unscreened_plasma_energy_of_free_electrons_eV": 2.53, "least_unscreened_plasma_energy_over_polarisations_eV": 1.82, "polarisation_of_plasmon_and_onset": "across c", "lowest_plasmon_eV": 13.94, "interband_onset_eV": null, "reflectance_percent": {"450 nm": 50, "550 nm": 54, "633 nm": 55, "650 nm": 55}, "permittivity_at_633_nm": {"ε1": 5.5, "ε2": 26}, "dip_in_reflectance": {"wavelength_nm": 460, "reflectance_percent": 50}, "interband_ε2": {"0.5 eV": 93, "0.75 eV": 59, "1 eV": 41, "1.25 eV": 30, "1.5 eV": 30, "2 eV": 26, "3 eV": 21, "5 eV": 13}, "colour_CIELAB": {"L*": 78, "a*": 1, "b*": 3, "C*": 3}, "sunlight_absorbed_by_an_opaque_piece_percent": 43, "daylight_through_a_10_nm_film_percent": 19, "width_of_hyperbolic_range_eV": 0.0, "absorption_of_a_small_sphere_in_water_um2_per_um3": {"400 to 700 nm": 10, "700 to 1350 nm": 4.1}, "mean_interband_ε2_from_800_to_2500_nm": 48}, "structure": {"cell": {"a": 3.26, "c": 16.661}, "sites": [["Zr", "1a", 0, 0, 0], ["Zr", "2g", 0, 0, 0.1951], ["Zr", "2g", 0, 0, 0.3889], ["Ru", "2h", 0.5, 0.5, 0.0974], ["Ru", "2h", 0.5, 0.5, 0.2924], ["Al", "1d", 0.5, 0.5, 0.5]], "relaxed_in": "r²SCAN", "starting_structure": "a calculated one from the Alexandria database"}, "ground_state": {"method": "r²SCAN", "program": "dft", "energy_above_hull_meV_per_atom": 53, "magnetic_order": "none"}, "notes_on_the_results": {"notes": ["The free electrons' plasma energy is 2.53 eV (2.8 across c and 1.8 along c). The plasmon is given for light polarised across c, where the crystal conducts best. That polarisation's ε₁ first rises through zero at 0.30 eV, but with an ε₂ of 86 that is too damped to count as a plasmon. The lowest zero that is sharp, or has little loss, is the plasmon at 13.94 eV.", "Up to 8 eV, the mean ε₂ of the transitions between bands has a local peak of 95 at 0.5 eV. For light polarised across c, the ε₂ of the transitions between bands is already over 1 at 0.3 eV, the lowest energy that is looked at, so no onset is given. A clear window, in which it stays under 1 just above the plasmon, is looked for only where the plasmon lies under 5 eV.", "At 633 nm, depending on the polarisation, it reflects 55% across c and 57% along c, a contrast of 2 points.", "The absorption of a small sphere of it in water has no strong, clear peak between 0.5 and 5 eV, but rises to 42 μm² per μm³ by 5 eV. The sphere's plasmon needs ε₁ near −3.5 and a small ε₂.", "From 0.63 eV to 0.83 eV, ε₁ is negative for one polarisation and positive for another, and that is the widest of several such stretches. But to count as hyperbolic it has to be larger in size than ε₂ in both, and no such range is 0.05 eV wide. Within that stretch it comes nearest at 0.72 eV, where ε is −5.2 + 61i across c and 8.1 + 74i along c."]}, "run_times": {"this_property": ["r²SCAN single point with independent-particle optics (10 atoms, 507 k-points, 163 bands, k·p interpolation between the k-points): 2.6 min on 4 vCPUs (AMD EPYC)."]}}